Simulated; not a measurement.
{"formula": "La2Rh2Cu", "space_group": "C2/c", "property": "orbital make-up of the electronic states", "method": {"name": "r²SCAN, with Löwdin's projections of the states", "program": "our DFT code", "known_error": "In our tests on 61 crystals, our DFT code and VASP agreed within 0.05 eV on a centre and 1 point on a share nine times in ten, but another choice of orbitals often changes a share by 10 to 60% of itself, and typically moves a centre by 0.1 eV, or by 0.3 for an early metal's d and 0.7 for a metal's p."}, "notes": ["Our DFT code projects the states on free atoms' orbitals, made orthogonal by Löwdin's method, and our own script averages over energy, so counts and shares are approximate.", "A shell's centre is the mean energy of the middle 80% of its filled states, over all its element's atoms, and its marks are the means around their 10% and 90% points. Its count includes its share of the bonds, so a formally empty shell has one too.", "Energies are from the Fermi level, and states are counted down to −12 eV, or −17 for La 5d. A shell may have gaps between its marks, so its centre is a mean and needn't be a level. Weight in a distant band can pull a mark far out, and the centre too.", "Densities of states are of both spins, and are converged to about 5%, except beside narrow peaks and in dips. Those at the Fermi level are averaged over about 0.1 eV, so beside a steep edge they take in its tail.", "The rest of the states lies in shells that aren't named, such as most elements' outer s, or in no orbital, as between the atoms. Most metals' empty p shells aren't projected on, so their neighbours' counts and shares take in part of that weight.", "The d shell of La is wide enough to take in part of the neighbours' states, so its weight in the filled states and at the Fermi level can be too high.", "The f shell of La is empty in the free atom, so its count is mixed in from other states, and its weight in the filled states and at the Fermi level depends much on the projection."], "structure": {"cell": {"a": 10.04, "b": 5.451, "c": 8.152, "beta": 107.43}, "sites": [["La", "8f", 0.1471, 0.1503, 0.1502], ["Rh", "8f", 0.1293, 0.3608, 0.519], ["Cu", "4e", 0, 0.6414, 0.25]], "relaxed_in": "r²SCAN", "starting_structure": "a calculated one from the Alexandria database"}, "values": {"filled_shells": {"La 5d": {"electrons_per_atom": 2.2, "centre_eV": -2.45, "lower_mark_eV": -4.2, "upper_mark_eV": -0.5}, "La 4f": {"electrons_per_atom": 0.2, "centre_eV": -2.04, "lower_mark_eV": -3.5, "upper_mark_eV": -0.6}, "Rh 4d": {"electrons_per_atom": 8.4, "centre_eV": -2.4, "lower_mark_eV": -3.7, "upper_mark_eV": -1.1}, "Cu 3d": {"electrons_per_atom": 9.7, "centre_eV": -2.79, "lower_mark_eV": -3.6, "upper_mark_eV": -1.6}}, "states_at_the_fermi_level_per_eV_per_atom": 0.59, "mean_states_per_eV_per_atom_in_ranges_from_the_fermi_level": {"−1.5 to 0 eV": 0.86, "−0.3 to 0 eV": 0.46, "0 to 0.3 eV": 0.59, "0 to 1.5 eV": 0.77}, "shares_at_the_fermi_level_percent": {"La 5d": 47, "Rh 4d": 20, "Cu 3d": 4, "La 4f": 4, "the rest": 24}, "states_at_the_fermi_level_per_eV_per_atom_of_its_element": {"La 5d": 0.69, "La 4f": 0.059, "Rh 4d": 0.3, "Cu 3d": 0.13}}, "ground_state": {"method": "r²SCAN", "program": "our DFT code", "energy_above_hull_meV_per_atom": 64, "magnetic_order": "none"}, "notes_on_the_results": {"notes": ["Within 1.5 eV of the Fermi level the density of states, per eV and atom and averaged over about 0.1 eV, is highest (1.86) at −1.35 eV. Within 1.5 eV of the Fermi level it is lowest (0.33) at −0.45 eV."]}, "run_times": {"this_property": ["Our DFT code, r²SCAN single point with density of states (10 atoms, 320 k-points, 1,764-point k-mesh for the density of states): 73 s on 16 vCPUs (Intel Xeon)."]}}